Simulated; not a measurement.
{"formula": "Mn(CO3)(SO4)", "space_group": "P2_1/m", "property": "dielectric response", "method": {"name": "r²SCAN+U+rVV10 (U = 1.7 eV on Mn) finite displacements for the vibrations and the Born charges, by forces and Berry phases, and HSE06 perturbation theory for the electronic permittivity, at 0 K, in its magnetic order", "program": "dft", "known_error": "In our tests of this method on magnetic insulators in which HSE06 gave a value, most of them with a U, the electronic permittivity was typically 5% from the measured one (12 crystals, whose mean errors reached 10%), and the static one typically 7% (15, many measured at room temperature, whose mean errors reached 21%), but no tested crystal was made of layers or chains."}, "notes": ["Perturbation theory here doesn't take r²SCAN with spin, so the electronic permittivity is HSE06's, on the same structure.", "The indices and the reflectance, at normal incidence, hold well below the gap and above the vibrations, and the polarisability is by Clausius and Mossotti's relation. A single permittivity is a mean over directions, and the single index and the reflectance follow from the mean electronic permittivity. The principal indices are listed lowest first, and the birefringence is their spread.", "Tensors have x along a and y in the plane of a and b, and a Born tensor is that of the atom at its site's listed position, with a row for each direction of the field. An element's sites are numbered in the structure's order.", "The listed frequencies are harmonic, at Γ and transverse, with each degenerate set given once, and a negative one is imaginary. Stability away from Γ wasn't calculated.", "The remaining notes are on the crystal's structure and ground state.", "In our tests on oxides, the gap in r²SCAN with a U missed measured ones by 0.5 eV on average, and was about as often too wide as too narrow.", "r²SCAN+U+rVV10 can choose the wrong magnetic order, or give one to a crystal that really has none."], "caution": "Some of these results are doubtful; see the notes after them.", "structure": {"cell": {"a": 4.977, "b": 6.097, "c": 7.828, "beta": 96.38}, "sites": [["Mn", "2e", 0.208, 0.25, 0.3081], ["C", "2e", 0.2884, 0.25, 0.0219], ["S", "2e", 0.7355, 0.25, 0.5846], ["O", "2e", 0.0473, 0.25, 0.0807], ["O", "2e", 0.335, 0.25, 0.8749], ["O", "2e", 0.4418, 0.25, 0.5285], ["O", "2e", 0.4726, 0.25, 0.1601], ["O", "2e", 0.8805, 0.25, 0.4322], ["O", "4f", 0.1902, 0.5611, 0.3022]], "relaxed_in": "r²SCAN+U+rVV10 (U = 1.7 eV on Mn)", "starting_structure": "a calculated one from the Alexandria database"}, "values": {"static_permittivity": null, "electronic_permittivity": 3.32, "ionic_permittivity": null, "refractive_index": 1.82, "principal_refractive_indices": [1.694, 1.808, 1.954], "birefringence": 0.26, "reflectance_below_the_gap": 0.085, "electronic_polarisability_Å3_per_formula_unit": 12.3, "static_permittivity_tensor": null, "electronic_permittivity_tensor": [[2.91, 0, -0.2], [0, 3.27, 0], [-0.2, 0, 3.77]], "born_charges_e": [{"site": "Mn", "mean": 3.54, "tensor": [[3.09, 0, 0.15], [0, 4.79, 0], [-0.02, 0, 2.74]]}, {"site": "C", "mean": 1.29, "tensor": [[1.03, 0, -0.35], [0, 0.58, 0], [-0.43, 0, 2.25]]}, {"site": "S", "mean": 5.15, "tensor": [[4.53, 0, -1.13], [0, 5.89, 0], [1.13, 0, 5.04]]}, {"site": "O1", "mean": -0.61, "tensor": [[-0.82, 0, -0.07], [0, -0.36, 0], [0.02, 0, -0.65]]}, {"site": "O2", "mean": -0.91, "tensor": [[-0.53, 0, 0.35], [0, -0.46, 0], [0.41, 0, -1.74]]}, {"site": "O3", "mean": -1.89, "tensor": [[-2.57, 0, -0.83], [0, -1.04, 0], [-1.6, 0, -2.07]]}, {"site": "O4", "mean": -0.51, "tensor": [[-0.61, 0, -0.06], [0, -0.37, 0], [-0.14, 0, -0.55]]}, {"site": "O5", "mean": -1.92, "tensor": [[-2.53, 0, 1.77], [0, -1.02, 0], [1.2, 0, -2.22]]}, {"site": "O6", "mean": -2.07, "tensor": [[-0.8, -0.05, 0.08], [-0.4, -4.01, -1.5], [-0.29, -0.91, -1.4]]}], "infrared_active_frequencies_cm-1": [86, 111, 170, 198, 211, 226, 254, 276, 278, 375, 409, 431, 446, 471, 568, 596, 628, 659, 700, 768, 988, 1038, 1053, 1096, 1141, 1219, 1766], "permittivity_that_each_adds": null, "other_optical_frequencies_cm-1": [-74, 70, 84, 111, 118, 152, 170, 197, 216, 230, 282, 283, 410, 418, 443, 444, 481, 582, 599, 627, 656, 703, 777, 985, 1045, 1048, 1111, 1135, 1161, 1746], "highest_polar_longitudinal_frequency_cm-1": 1784}, "ground_state": {"method": "r²SCAN+U+rVV10", "program": "dft", "energy_above_hull_meV_per_atom": 111, "magnetic_order": "antiferromagnetic"}, "notes_on_the_results": {"notes": ["Light that passes straight through the layers has indices of 1.704 and 1.808, which differ by 0.104.", "The static permittivity is too unsure to count as a result. A vibration at Γ is imaginary, at 74i cm⁻¹, so in r²SCAN+U+rVV10 the crystal would distort, unless zero-point motion or heat holds it. The ions' response holds only at a minimum. Moving the atoms along the vibration at 74i cm⁻¹ would lower the space group to P-1. As calculated, the static permittivity would be 8.02 along b, and from 5.14 to 5.40 in the plane of a and c, with a mean of 6.19.", "The lowest optical vibration's kinetic energy is 97% O, and the highest one's 63% C and 36% O.", "By site, the lowest vibration's kinetic energy is 42% O5 and 42% O6.", "Where the gap without exact exchange is narrow or closed, as it is here, HSE06's electronic permittivity can be far off.", "The structure's symmetry forbids piezoelectricity.", "For comparison, the crystal was relaxed again and calculated wholly in PBEsol, with a U of 3.9 eV on Mn, without dispersion forces. Its volume there is 8.8% larger. Its gap on the k-mesh is then 0.43 eV. That gives a mean electronic permittivity of 3.99 and no firm static one, with the lowest vibration at 67i cm⁻¹. That relaxation, and any run in PBEsol with phonons or Berry phases, count in this record's times, but not in its values.", "The remaining notes are on the crystal's structure and ground state.", "In rougher runs, whose k-points may differ, another magnetic order lies only 1.4 meV per Mn above the one that is given, and has a gap in r²SCAN+U+rVV10 that is about 0.4 eV wider."]}, "run_times": {"this_property": ["r²SCAN+U+rVV10 finite-difference Γ-point phonons with their ground state (20 atoms, 96 k-points, spin-polarised): 18 min on 16 vCPUs (Intel Xeon).", "r²SCAN+U+rVV10 single point with Berry-phase polarisation, 39 runs (20 atoms, 240 k-points, spin-polarised): 29 s to 1.8 min each on 16 vCPUs (Intel Xeon), summing to 37 min.", "HSE06 single point (20 atoms, 36 k-points, spin-polarised): 70 s on 16 vCPUs (Intel Xeon).", "HSE06 DFPT permittivity and Born charges with their ground state (20 atoms, 36 k-points, further k-points of its own for the field's response, spin-polarised): 16 min on 32 vCPUs (Intel Xeon).", "PBEsol+U single point, 3 runs (20 atoms, spin-polarised): from 11 s (24 k-points, light settings) to 17 s (40 k-points) on 4 vCPUs (AMD EPYC), summing to 39 s.", "PBEsol+U single point (20 atoms, 192 k-points, spin-polarised): 16 s on 16 vCPUs (AMD EPYC).", "PBEsol+U relaxation, 3 runs (20 atoms, spin-polarised): from 14 s (72 k-points, 2 steps) to 39 s (90 k-points, 13 steps) on 16 vCPUs (AMD EPYC), summing to 74 s.", "PBEsol+U search for the lowest filling of the orbitals (20 atoms, 12 k-points, spin-polarised, light settings): 11 s on 4 vCPUs (AMD EPYC).", "PBEsol+U single point with band energies, 2 runs (20 atoms, 160 k-points, spin-polarised): 39 s (bands at 57 k-points) and 40 s (bands at 173 k-points) on 16 vCPUs (AMD EPYC).", "PBEsol+U DFPT Γ-point phonons, permittivity and Born charges with their ground state (20 atoms, 160 k-points, further k-points of its own for the field's response, spin-polarised): 9.9 min on 16 vCPUs (Intel Xeon).", "Together these used 27 vCPU-hours."]}}